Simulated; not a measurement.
{"formula": "Li6Ni5O10", "space_group": "P-1", "property": "Bader charges", "method": {"name": "r²SCAN+U (U = 2.4 eV on Ni), with Bader's analysis of the density", "program": "our DFT code", "known_error": "In our tests on over 100 crystals, our DFT code's and VASP's mean charges of an element differed by 0.01 e in the median, and by about 0.3 e at most, in perchlorates, where our DFT code's match a calculation with all the electrons."}, "notes": ["Sites are numbered by element in the order of the structure's list, and are given only where an element's atoms differ by 0.05 e or more.", "A Bader charge is not an oxidation state: in a salt it's usually smaller, and in an alloy it also counts how the atoms share the space.", "Our own script averages the atoms' charges, and gives any maximum of the density on a bond between two like atoms of a non-metal or metalloid to those atoms.", "Electrons between the atoms, as in an electride, count as an atom's unless the density has a maximum there.", "The remaining notes are on the crystal's structure and ground state.", "r²SCAN+U can choose the wrong magnetic order, or give one to a crystal that really has none."], "caution": "The crystal's structure or ground state is in some doubt; see the notes after the results.", "values": {"mean_charges_e": {"Li": 0.89, "Ni": 1.4, "O": -1.23}, "charges_of_unlike_sites_e": {"Ni1": 1.44, "Ni2": 1.34, "Ni3": 1.43, "O1": -1.18, "O2": -1.3, "O3": -1.28, "O4": -1.22, "O5": -1.17}, "mean_basin_volumes_Å3": {"Li": 2.9, "Ni": 7.9, "O": 12.9}}, "structure": {"cell": {"a": 5.227, "b": 5.552, "c": 7.621, "alpha": 70.87, "beta": 70.13, "gamma": 66.62}, "sites": [["Li", "2i", 0.2221, 0.4244, 0.9061], ["Li", "2i", 0.2287, 0.5682, 0.2383], ["Li", "2i", 0.3328, 0.3996, 0.544], ["Ni", "1a", 0, 0, 0], ["Ni", "2i", 0.1952, 0.9893, 0.6034], ["Ni", "2i", 0.401, 0.0046, 0.1976], ["O", "2i", 0.0094, 0.7874, 0.8478], ["O", "2i", 0.161, 0.2197, 0.7749], ["O", "2i", 0.2471, 0.7722, 0.4198], ["O", "2i", 0.383, 0.2052, 0.3635], ["O", "2i", 0.426, 0.7929, 0.0355]], "relaxed_in": "r²SCAN+U (U = 2.4 eV on Ni)", "starting_structure": "a calculated one from the Materials Project"}, "ground_state": {"method": "r²SCAN+U", "program": "our DFT code", "energy_above_hull_meV_per_atom": 70, "magnetic_order": "ferromagnetic", "kind_of_order_is_decided_in_this_method": false}, "notes_on_the_results": {"notes": ["The remaining notes are on the crystal's structure and ground state.", "The magnetic order is undecided, since the lowest states are too close to rank with confidence.", "The ground state's Fermi level lies about 0.2 eV below a gap of about 0.3 eV, with 1 hole between them for every 21 atoms.", "The crystal comes out as a metal with its U, which suits insulators: a U favours moments, and an order of charges or orbitals that would open a gap can be missed."]}, "run_times": {"this_property": ["Our DFT code, r²SCAN+U single point with Bader charges (21 atoms, 640 k-points, spin-polarised): 4.0 min on 16 vCPUs (Intel Xeon)."]}}